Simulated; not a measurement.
{"formula": "Ce3Al", "space_group": "P6_3/mmc", "property": "optical response and colour of a metal", "method": {"name": "r²SCAN", "program": "dft", "known_error": "In our tests on 21 metals, its reflectance near 633 nm missed the measured one by 4 percentage points in the median, but by 19 to 28 in copper, TiN and AuAl₂, and in an earlier test by 38 in VN."}, "notes": ["The spectrum is that of independent particles, without local fields or spin–orbit coupling. The free electrons' damping isn't calculated, but taken as 0.1 eV. The transitions between bands are smeared by 0.1 eV, and their lifetimes, which would smooth peaks and dips, are left out.", "A reflectance is a flat surface's at normal incidence, and the colour is that of its mirror reflection in daylight. They and ε are means over polarisations. The film is free-standing and has that mean ε, and the sunlight is AM1.5G. The sphere is far smaller than the wavelength, and a value for a range is a mean over photon energy.", "The lowest plasmon is taken as the first energy at which ε₁ rises through zero with an ε₂ under 2, or under 5 if that zero is sharp. The strongest peak of energy loss can lie far higher. Over 8 eV ε₁ often grazes zero, so the plasmon can be many eV wide, and another zero could have counted. Its energy hasn't been tested against measurement.", "The remaining notes are on the crystal's structure and ground state.", "A real form can lie above another if it is made at high pressure or temperature. DFT can also misrank two forms, as r²SCAN puts rutile above anatase, and hcp Co above bcc.", "r²SCAN leaves the 4f electron of trivalent Ce at the Fermi level, which can make an insulator a metal. A partly filled 4f shell has several states in r²SCAN, and a calculation can end in one that is up to 0.1 eV per atom above the lowest.", "r²SCAN can give a metal moments that are too large, or that the real one lacks, and can choose the wrong order."], "caution": "Some of these results are doubtful; see the notes after them.", "structure": {"cell": {"a": 6.764, "c": 5.336}, "sites": [["Ce", "6h", 0.8164, 0.6328, 0.25], ["Al", "2c", "1/3", "2/3", 0.25]], "relaxed_in": "r²SCAN", "starting_structure": "a measured one from the Crystallography Open Database"}, "values": {"unscreened_plasma_energy_of_free_electrons_eV": 1.86, "least_unscreened_plasma_energy_over_polarisations_eV": 1.24, "polarisation_of_plasmon_and_onset": "across c", "lowest_plasmon_eV": 11.84, "interband_onset_eV": null, "reflectance_percent": {"450 nm": 60, "550 nm": 62, "633 nm": 64, "650 nm": 64}, "permittivity_at_633_nm": {"ε1": -6.3, "ε2": 29}, "interband_ε2": {"0.5 eV": 95, "0.75 eV": 68, "1 eV": 53, "1.25 eV": 43, "1.5 eV": 34, "2 eV": 28, "3 eV": 16, "5 eV": 5.5}, "plasmonic_quality_−ε1/ε2_at_633_nm": 0.22, "colour_CIELAB": {"L*": 83, "a*": 0, "b*": 2, "C*": 2}, "sunlight_absorbed_by_an_opaque_piece_percent": 36, "daylight_through_a_10_nm_film_percent": 17, "width_of_hyperbolic_range_eV": 0.0, "absorption_of_a_small_sphere_in_water_um2_per_um3": {"400 to 700 nm": 13, "700 to 1350 nm": 3.8}, "mean_interband_ε2_from_800_to_2500_nm": 55}, "ground_state": {"method": "r²SCAN", "program": "dft", "energy_above_hull_meV_per_atom": 17, "magnetic_order": "antiferromagnetic", "kind_of_order_is_decided_in_this_method": false}, "notes_on_the_results": {"notes": ["The free electrons' plasma energy is 1.86 eV (2.1 across c and 1.2 along c). The plasmon is given for light polarised across c, where the crystal conducts best. With the transitions between bands, the lowest plasmon lies at 11.84 eV, where that polarisation's ε₁ rises through zero and ε₂, with the free electrons' part, is 0.45.", "For light polarised across c, the ε₂ of the transitions between bands is already over 1 at 0.3 eV, the lowest energy that is looked at, so no onset is given. A clear window, in which it stays under 1 just above the plasmon, is looked for only where the plasmon lies under 5 eV.", "The absorption of a small sphere of it in water has no strong, clear peak between 0.5 and 5 eV, but rises to 95 μm² per μm³ by 5 eV. The sphere's plasmon needs ε₁ near −3.5 and a small ε₂.", "From 0.3 eV, the lowest energy that is looked at, to 1.11 eV, ε₁ is negative for one polarisation and positive for another. But to count as hyperbolic it has to be larger in size than ε₂ in both, and no such range is 0.05 eV wide. Within that stretch it comes nearest at 0.32 eV, where ε is −32 + 165i across c and 58 + 127i along c.", "These are the figures of the magnetic order that is given, and can change much with that order. The plasma energy and colour can be far off if the moments are false. Correlation, which makes the electrons of a narrow f band heavier, is left out, so the real plasma energies are probably lower. Its magnetic order, with its orbitals, has less symmetry than the structure, and so adds to any difference between polarisations. Domains, or warmth, would average that part out. r²SCAN misplaces the f levels of Ce, so the transitions from or to them are unreliable.", "The remaining notes are on the crystal's structure and ground state.", "Its volume ends 10% smaller than in the measured structure from which it began, which is beyond the usual error.", "The crystal lies 17 meV per atom above another structure of this formula, one from the Materials Project in space group Pm-3m.", "The magnetic order is undecided, since the lowest states are too close to rank with confidence."]}, "run_times": {"this_property": ["r²SCAN single point with independent-particle optics (16 atoms, 320 k-points, 260 empty bands, k·p interpolation between the k-points, spin-polarised): 76 min on 16 vCPUs (AMD EPYC)."]}}